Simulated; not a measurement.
{"formula": "Sr5SeS4", "space_group": "C2/m", "property": "point defect", "of": {"defect": "F on S's site", "site": ["S", "4i", 0.2007, 0, 0.2981]}, "method": {"name": "HSE06 supercell at one k-point, with the atoms held where r²SCAN+rVV10 left them after a search in PBEsol, and corrected for its size", "program": "VASP 6.6.1, with our DFT code for the band gap and the permittivities, and pydefect 0.10.1 for the correction"}, "notes": ["Charges from +1 to −1 were calculated, in a supercell of 50 atoms whose images lie 10.5 Å apart. There, at one mean-value k-point, away from Γ, VASP relaxed eleven defect structures with PBEsol, and then, with r²SCAN+rVV10, the best at each charge that the defect held. A relaxation stops, often at its first step in the second functional, once it is predicted to gain under 4 meV more in the first or 8 meV in the second, and that gain is counted. One that runs out of steps may have up to 50 meV left. The size correction (after Kumagai and Oba) uses a static permittivity of 10.3. Of two sites it is on the one that is lowest at a charge of +1, by 0.00 eV in PBEsol. Its other charges were started only there, and on another site its levels may differ.", "Only the nearest neighbours are listed, so longer bonds may be left out.", "The remaining notes are on the crystal's structure and ground state.", "The gap in r²SCAN+rVV10 is typically 20 to 30% too narrow, by our tests."], "caution": "Some of these results are doubtful; see the notes after them.", "values": {"host_band_gap_eV": 3.29, "stable_charges": [1, 0], "further_charges_may_be_stable": true, "transition_levels": [{"charges": "+1/0", "above_valence_band_eV": 3.24, "below_conduction_band_eV": 0.05, "kind": "shallow donor"}]}, "structure": {"cell": {"a": 14.216, "b": 4.285, "c": 10.502, "beta": 119.5}, "sites": [["Sr", "2a", 0, 0, 0], ["Sr", "4i", 0.2019, 0, 0.8045], ["Sr", "4i", 0.3969, 0, 0.6034], ["Se", "2c", 0, 0, 0.5], ["S", "4i", 0.2007, 0, 0.2981], ["S", "4i", 0.4008, 0, 0.0996]], "relaxed_in": "r²SCAN+rVV10", "starting_structure": "a calculated one from the Alexandria database"}, "ground_state": {"method": "r²SCAN+rVV10", "program": "our DFT code", "energy_above_hull_meV_per_atom": 5, "magnetic_order": "none"}, "notes_on_the_results": {"notes": ["VASP then ran HSE06 on two of the defect's structures and on the perfect cell, with the atoms held. Those are the states that were stable in r²SCAN or might become so, and the hybrid hasn't tested any other charge. The valence-band top is the perfect cell's highest level, moved by r²SCAN's step from its k-point to the true top, and the gap of 3.3 eV is HSE06's by our DFT code.", "As the Fermi level rises through the gap, the defect's charge goes from +1 to 0. (+1/0) is shallow: no deeper state of its electron was found, and a hydrogen-like model with a calculated band mass of 0.41 free-electron masses binds it by roughly 0.052 eV. No negative state was found to be stable in the gap.", "Counting from the valence-band top, the study from r²SCAN+rVV10's energies, in the same gap, has (+1/0) shallow, about 0.052 eV from the conduction-band bottom by a hydrogen-like model.", "At a charge of +1, it has 3 Sr at 2.58 to 2.68 Å, where S had 6 Sr at 3.00 to 3.04 Å (of which 3 Sr are now 3.55 to 3.59 Å away), and lies 0.6 Å off the site.", "In HSE06 some of the charge is in a band at a charge of 0, so that state is left out.", "At a charge of −1 the extra electrons spread widely from each of the search's usual starting structures that settled in PBEsol, whose conduction band lies too low. So four distorted starting structures were relaxed again at a k-point where that band lies 0.68 eV higher. None gave a settled structure with those electrons localised in the gap. A DX centre isn't ruled out.", "These further numbers aren't settled. A state at a charge of 0 isn't counted, since some of the charge is in a band. If it is counted, then by HSE06's own states, at +1 and 0, (+1/0) lies 0.01 eV inside the conduction band. The energy of so spread an electron depends on the cell. At its one k-point, the perfect crystal's lowest empty level lies 0.26 eV above the conduction-band bottom, and the electron gains up to 0.09 eV by exchange with itself.", "A shallow level's depth isn't the hybrid's own, since the model takes its mass and permittivity from the study in r²SCAN. HSE06 often makes so wide a gap too narrow, by a few tenths of an eV or, in the widest, by over 2 eV, so levels may lie further from one edge or both than is given, and one just inside the true gap may be missed."], "on_the_method": {"known_error": "Twenty donors' levels were 0.13 eV from measured ones on average, but the eight deeper than 0.1 eV were 0.3 off and the worst 1.2."}}, "run_times": {"this_property": ["Our DFT code, r²SCAN single point, 2 runs (10 atoms): 6 s (36 k-points) and 16 s (144 k-points) on 4 vCPUs (AMD EPYC).", "Our DFT code, r²SCAN single point with band energies (10 atoms, 36 k-points, bands at 86 k-points): 8 s on 16 vCPUs (AMD EPYC).", "Our DFT code, r²SCAN single point with band energies (10 atoms, 36 k-points, bands at 33 k-points): 13 s on 4 vCPUs (AMD EPYC).", "Our DFT code, HSE06 single point with band energies (10 atoms, 36 k-points, bands at 1 k-point): 43 s on 16 vCPUs (Intel Xeon).", "Our DFT code, r²SCAN single point with band energies (10 atoms, 81 k-points, bands at 4 k-points): 12 s on 4 vCPUs (Intel Xeon).", "Our DFT code, r²SCAN DFPT Γ-point phonons, permittivity and Born charges with their ground state (10 atoms, 36 k-points, further k-points of its own for the field's response): 22 s on 16 vCPUs (Intel Xeon).", "pydefect, finite-size charge corrections, 11 runs: 2 to 3 s each on 4 vCPUs (AMD EPYC), summing to 25 s.", "Its runs, timed or not, include those on the perfect crystal, and the semilocal search for the defect's structures."]}}